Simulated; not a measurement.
{"formula": "Sc6ON5", "space_group": "C2/m", "property": "relaxed structure and formation energy", "method": {"name": "r²SCAN", "program": "dft", "known_error": "On compounds other than oxides and halides in our tests, it missed measured formation enthalpies by 0.06 eV per atom and volumes by 1.6% on average. Its competing phases and elements may have used one too. Put on one zero, their energies agreed within 0.13 meV per atom in nine of ten, but about one magnetic run in fifty ended in another state."}, "notes": ["A learned potential took the relaxation's first steps, and DFT finished it. No distortion of lower symmetry was looked for, except any that an order of spins or orbitals brings, so the crystal may be unstable against one.", "The hull is built from a list of measured and predicted phases of these elements, in the same method. Most of those were relaxed by a learned potential and then loosely by DFT, which in a few left the potential's cell as it was.", "In our tests the cohesive energies of 22 transition metals missed by 0.4 eV per atom on average, and a compound carries its elements' errors in proportion.", "The states at the Fermi level are averaged over about 0.1 eV.", "A label such as Sc1 counts that element's sites, in the structure's order.", "The formation energy is relative to hcp Sc (ferromagnetic in r²SCAN, unlike the real metal; the moments lower that metal by about 40 meV per Sc atom), O₂ molecules and N₂ molecules.", "Our list of phases has no other structure of this formula, so none was compared."], "values": {"formation_energy_eV_per_atom": -2.419, "energy_above_hull_meV_per_atom": 0, "cohesive_energy_eV_per_atom": 6.66, "band_gap_eV": 0.0, "states_at_fermi_level_per_eV_per_atom": 0.13, "unenhanced_sommerfeld_coefficient_mJ_per_K2_per_mol_of_atoms": 0.32, "density_g_per_cm3": 4.37, "volume_Å3_per_atom": 11.28, "magnetic_order": "none", "dimensions_of_bonding": 3, "is_polar": false, "nearest_neighbours_Å": {"Sc–N": 2.2, "Sc–O": 2.28}, "neighbours": {"Sc1": "5 N (1 at 2.20, 2 at 2.24 and 2 at 2.25 Å) and 1 O at 2.28 Å [ScN₅O octahedron]", "Sc2": "5 N (1 at 2.21, 2 at 2.24 and 2 at 2.25 Å) and 1 O at 2.28 Å [ScN₅O octahedron]", "O": "6 Sc at 2.28 Å", "N1": "6 Sc (2 at 2.20 and 4 at 2.25 Å)", "N2": "6 Sc (4 at 2.24 and 2 at 2.25 Å)", "N3": "6 Sc (2 at 2.21, 2 at 2.24 and 2 at 2.25 Å)"}, "shortest_distances_of_other_pairs_Å": {"Sc–Sc": 3.13}, "lowest_mixture_of_other_formulas": [{"formula": "Sc5ON4", "space_group": "Immm", "share_of_atoms": 0.833, "formation_energy_eV_per_atom": -2.452, "structure_is_from": "Alexandria"}, {"formula": "ScN", "space_group": "Fm-3m", "share_of_atoms": 0.167, "formation_energy_eV_per_atom": -2.18, "structure_is_from": "the Materials Project"}], "energy_above_that_mixture_meV_per_atom": -12}, "structure": {"cell": {"a": 5.494, "b": 9.514, "c": 5.493, "beta": 109.49}, "sites": [["Sc", "4i", 0.2544, 0, 0.7452], ["Sc", "8j", 0.2463, 0.3304, 0.7477], ["O", "2a", 0, 0, 0], ["N", "2d", 0, 0.5, 0.5], ["N", "4g", 0, 0.3331, 0], ["N", "4h", 0, 0.1663, 0.5]], "relaxed_in": "r²SCAN", "before_relaxation": {"source": "a calculated one from the Alexandria database", "space_group": "C2/m", "cell": {"a": 5.521, "b": 9.558, "c": 5.522, "beta": 109.49}, "sites": [["Sc", "4i", 0.2544, 0, 0.745], ["Sc", "8j", 0.2461, 0.3303, 0.7476], ["O", "2a", 0, 0, 0], ["N", "2d", 0, 0.5, 0.5], ["N", "4g", 0, 0.3331, 0], ["N", "4h", 0, 0.1665, 0.5]]}}, "notes_on_the_results": {"notes": ["Through its 1 O and 5 N, each Sc shares edges with 12 Sc, and corners with 6 Sc (Sc–N/O–Sc 178 to 180°).", "The relaxed crystal is itself among the listed phases, one from Alexandria.", "No lower state came from starting with parallel spins.", "Its Fermi level lies about 1.2 eV above a gap of about 0.7 eV, with 1 electron between them for every 12 atoms."]}, "run_times": {"relaxation_and_ground_state": ["The learned potential PET-MAD, first guess at the structure, which DFT may not use (12 atoms): 13 s on 4 vCPUs (Intel Xeon).", "r²SCAN single point, 2 runs (12 atoms): 14 s (294 k-points, light settings) and 15 s (80 k-points, spin-polarised) on 4 vCPUs (AMD EPYC).", "r²SCAN single point, 3 runs (12 atoms): from 8 s (294 k-points, spin-polarised, light settings) to 12 s (9×9×9 k-mesh) on 16 vCPUs (AMD EPYC), summing to 30 s.", "r²SCAN relaxation (12 atoms, 288 k-points, 5 steps): 13 s on 16 vCPUs (AMD EPYC).", "r²SCAN single point with band energies (12 atoms, 288 k-points, bands at 476 k-points): 17 s on 16 vCPUs (AMD EPYC).", "Together these used 19 vCPU-minutes."]}}